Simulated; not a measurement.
{"what": "The least recoil energy that knocks Al off a surface, as in sputtering and in the ion step of plasma atomic layer etching", "surface": "a rearranged form of amorphous Al₂O₃ with F", "kick": "It's given to the Al atom, along the outward normal.", "series": "Other records change the material, its ending, the modifier, its coverage, the kicked atoms or the angle.", "method": "Born–Oppenheimer molecular dynamics in plane-wave PAW DFT, with r²SCAN in VASP, a cutoff of 400 eV and no dipole correction. It has Γ alone, Gaussian smearing of 0.08 eV, whose free energy it follows, and the PAW files Al, F, H and O.", "search": "The kicked atoms are given one common velocity, and the rest start still, at 0 K. Velocity Verlet moves them on VASP's forces, with no thermostat and a time step that keeps each move under about 0.1 Å. As bonds stretch, the electrons are solved again from spin-polarised starts, and a lower state is taken. A trial near the threshold then goes back to about where that state became the lower. The energy that it still gains is added to the outward motion of the kicked atoms and their ligands. A trial ends once the leading atom has turned back, or has come clear, with whatever it carries, by 2.5 Å more than the covalent radii's sum and at least 4 Å, or by 0.8 Å less once it's over the whole slab and pulled by under 0.2 eV/Å. One that does neither in 1.6 ps or 700 steps, or that nears the slab's next image, counts as not leaving. One that is clear counts as leaving if it has energy to spare. That is its kinetic energy along the normal, less the binding that remains and the numerical drift of the total energy, of which a hot molecule, or one with atoms that weren't kicked, is charged only its rise's share. The binding comes from the slab and the fragment calculated apart, each neutral and as it stands. Kicks are tried until one that takes it off and one that doesn't lie within 6%. That assumes that a stronger kick never does less, which can fail where the atom runs into others or can take them with it. Where that seemed likely, a weaker kick was tried too.", "limits": "This is one site and one direction, and counts only the first flight. What leaves is taken to be neutral, and the electrons stay in their lowest state that was found. Their total spin is free to change, which a real flight may be too quick for, and would then cost more. There are no vibrations, which would spread the threshold, and no spin–orbit coupling, which would lower it for a heavy open-shell atom. It isn't the ion energy at which sputtering begins, since an ion passes on only part of its energy, and that has to be turned outwards.", "check_against_measurements": "Three thresholds in r²SCAN were checked against electron-beam damage. A threshold's largest part is the energy to free an atom, which was checked by 24 elements' cohesive energies, without zero-point or spin–orbit terms. In r²SCAN those are a mean of 0.36 eV (6%) off, and the differences between elements 0.51 eV (25%), of which 94% have the right sign. The three thresholds meet the marks that were set beforehand, and those differences miss theirs, of 20%. Neither check has a surface of this sort, so it's unchecked.", "slab": "Al₃₆F₈H₆O₅₃, over 111 Å². The slab was cut from a glass that the learned potential PET-MAD-S 1.6 quenched from the melt, and that r²SCAN+rVV10 relaxed to zero stress. Its lower part is held, and carries three split water molecules. That potential placed the water, and annealed the slab, and r²SCAN+rVV10 then chose among several forms. The top's F atoms took the places of the hydroxyls from four split water molecules. This is one patch of 1.1 nm² of one glass, whose sites differ from each other and from other patches'. All that, and any count in its name, describes the surface as it was first made. A further search with nothing added, on learned potentials and then in DFT, found a rearranged form, which is the start here. Its energy against the first, in eV a cell, is -1.16 in r²SCAN+rVV10, -1.45 in RPBE and -1.20 in rev-vdW-DF2. Back bonds broken: 5 Al–O and 3 Al–F. New ones: 3 Al–F and 3 Al–O. Some F has gone into the slab, down to 3.6 Å under its top cation. A real surface needn't have this form. Its lattice is r²SCAN+rVV10's, from our DFT code. Its free atoms were relaxed in r²SCAN in VASP, to a largest force of 0.04 eV/Å.", "threshold_in_r²SCAN": {"eV": 20.2, "between_eV": [19.56, 20.64], "found": "where the spare energy vanishes, by interpolation", "the_Al_leaves_just_above_it_as": "Al", "ratio_to_the_frozen_removal_energy": 1.18}, "doubts": ["Some of these results are doubtful; see the notes after them."], "the_kicked_atoms": {"about": "In r²SCAN, before the kick. Bonds are judged by distance, up to 1.25 times the covalent radii's sum, but none is counted between a compound's cations, and only one for an H on a non-metal. Bader's charges scatter by about 0.1 e between like atoms.", "kicked_mass_Da": 27.0, "depth_of_the_Al_under_the_highest_atom_Å": 2.74, "bonds_to_the_rest_Å": {"Al–O": [1.69, 1.79, 1.79], "Al–F": [1.82]}, "Bader_charges_e": {"the_kicked_Al": 2.49, "mean_of_the_atoms_that_hold_it": {"F": -0.89, "O": -1.64}}, "the_slab's_gap_on_these_k_points_eV": 4.74}, "frozen_removal_energy": {"about": "The energy to take the kicked atoms far away with every atom frozen, theirs and the slab's, as single points on the r²SCAN structure. The slab and the free atoms are each neutral, and each the lowest that a few starting spins led to. The other methods start from r²SCAN's electronic states, and only rVV10 has long-range dispersion. Nothing relaxes, so it's more than a desorption energy.", "eV": {"r²SCAN": 17.13, "r²SCAN+rVV10": 17.29, "PBEsol": 17.05, "RPBE": 15.42, "HSE06": 16.94}, "the_methods": "agree that it costs energy", "spread_eV": 1.87, "spread_%_of_r²SCAN's": 10.9, "moments_in_r²SCAN_μB": {"free Al": 1, "the slab that is left": 3.0}}, "trials_in_r²SCAN": [{"kick_eV": 19.56, "outcome": "Al comes clear, but would fall back", "after_fs": 85, "steps_calculated": 65, "highest_rise_Å": 5.43, "kinetic_energy_along_the_normal_eV": 2.04, "binding_that_remains_eV": 2.89, "spare_eV": -0.9, "gained_by_changes_of_spin_state_eV": 0.02, "drift_of_the_total_energy_%_of_the_kick": 0.3}, {"kick_eV": 20.64, "outcome": "Al leaves", "after_fs": 72, "steps_calculated": 63, "highest_rise_Å": 5.27, "kinetic_energy_along_the_normal_eV": 3.49, "binding_that_remains_eV": 2.82, "spare_eV": 0.61, "gained_by_changes_of_spin_state_eV": 0.02, "drift_of_the_total_energy_%_of_the_kick": 0.3}, {"kick_eV": 24.29, "outcome": "Al leaves", "after_fs": 55, "steps_calculated": 62, "highest_rise_Å": 5.19, "kinetic_energy_along_the_normal_eV": 7.72, "binding_that_remains_eV": 2.67, "spare_eV": 4.99, "gained_by_changes_of_spin_state_eV": 0.03, "drift_of_the_total_energy_%_of_the_kick": 0.3}], "the_slowest_flight_that_left": {"about": "In r²SCAN, after the kick of 20.64 eV. The rise, the kinetic energy and the pull are along the normal, for the centre of mass of the kicked atoms with any ligands that hung on them, less any that have broken away. Their moment is that within the PAW spheres, which hold only part of it.", "columns": ["fs", "rise_Å", "kinetic_energy_eV", "the_cell's_potential_energy_eV", "pull_back_eV_per_Å", "moment_μB"], "rows": [[4.5, 0.54, 19.08, 1.58, 4.21, 0.0], [9.26, 1.08, 16.36, 4.11, 6.13, 0.0], [13.56, 1.52, 13.69, 6.45, 6.27, 0.17], [19.34, 2.05, 10.23, 9.49, 6.46, 0.25], [26.11, 2.59, 7.48, 12.01, 3.43, 0.07], [32.48, 3.03, 6.31, 13.1, 2.11, 0.0], [40.81, 3.57, 5.31, 13.63, 1.65, 0.0], [48.31, 4.01, 4.65, 13.97, 1.28, 0.0], [57.94, 4.55, 4.07, 14.96, 0.92, 0.0], [68.18, 5.09, 3.63, 15.32, 0.76, 0.0]], "hardest_pull_eV_per_Å": 6.56, "at_a_rise_of_Å": 1.88, "as_Al_comes_clear": {"angle_from_the_normal_deg": 3, "kinetic_energy_of_its_sideways_motion_eV": 0.01, "kinetic_energy_of_the_slab_eV": 1.7, "largest_move_of_an_atom_of_the_slab_Å": 0.96}}, "least_energy_of_a_particle_that_could_give_the_kick": {"about": "By the kinematics of one elastic head-on collision, from the r²SCAN threshold. They hold only for one direct hit from behind the atom, as by an electron that has crossed a thin foil, and aren't thresholds for a plasma's ions.", "an_ion_eV": {"He": 44.9, "Ne": 20.6, "Ar": 21.0, "Kr": 27.4, "Xe": 35.7}, "an_electron_keV": 207.0}, "tests_of_the_method": {"The frozen removal energy in r²SCAN on a shifted 2×2 mesh": {"eV": 17.13, "difference_eV": 0.0, "difference_%": 0.0}}, "structure": {"about": "In Å, with atoms counted from 0.", "cell": [[10.363, 0.0, 0.0], [-0.074, 10.699, 0.0], [0.0, 0.0, 25.4]], "symbols": ["Al", "Al", "O", "O", "O", "Al", "O", "Al", "O", "O", "O", "Al", "O", "O", "O", "Al", "O", "Al", "Al", "Al", "Al", "O", "O", "O", "O", "Al", "O", "O", "O", "Al", "O", "Al", "O", "Al", "Al", "O", "O", "O", "O", "Al", "O", "O", "Al", "O", "H", "H", "O", "H", "H", "O", "H", "H", "Al", "Al", "O", "O", "O", "O", "O", "Al", "O", "Al", "Al", "O", "O", "Al", "O", "Al", "O", "Al", "Al", "O", "Al", "O", "Al", "O", "O", "Al", "Al", "O", "Al", "O", "O", "O", "Al", "O", "Al", "Al", "O", "O", "Al", "Al", "O", "O", "O", "F", "F", "F", "F", "F", "F", "F", "F"], "positions": [[1.776, 5.05, 4.104], [1.059, 2.227, 4.485], [7.309, 9.059, 3.923], [9.895, 2.857, 3.856], [2.843, 6.349, 4.106], [8.641, 10.293, 4.097], [2.407, 3.369, 4.13], [9.449, 4.684, 4.081], [7.394, 1.112, 4.008], [9.609, 8.793, 4.656], [0.419, 4.942, 5.326], [3.141, 7.388, 5.432], [5.21, 2.731, 4.013], [3.776, 9.044, 5.201], [1.708, 0.529, 4.281], [8.071, 7.672, 4.858], [9.387, 0.712, 5.424], [8.473, 2.212, 4.85], [3.864, 3.176, 5.336], [5.698, 9.097, 4.78], [2.936, 10.63, 5.5], [1.593, 7.613, 6.329], [4.031, 1.361, 5.509], [7.882, 4.029, 4.639], [8.667, 6.339, 3.703], [10.305, 8.272, 6.16], [9.011, 7.104, 6.36], [6.329, 7.542, 5.528], [4.096, 6.629, 6.674], [0.954, 4.024, 6.782], [0.801, 2.328, 6.245], [0.226, 0.58, 6.739], [2.728, 4.054, 6.619], [5.694, 1.061, 4.626], [6.879, 4.149, 6.114], [1.936, 10.629, 6.955], [9.971, 9.604, 7.252], [5.972, 10.427, 5.972], [5.134, 4.168, 6.174], [5.875, 6.843, 7.183], [7.274, 5.504, 7.122], [7.605, 2.534, 6.503], [4.009, 4.947, 7.604], [0.467, 5.129, 2.828], [0.559, 4.656, 2.0], [9.216, 6.821, 3.071], [5.081, 10.394, 3.52], [5.632, 10.403, 2.731], [5.85, 3.325, 3.611], [9.748, 10.666, 2.761], [9.607, 0.713, 2.198], [1.074, 0.032, 3.696], [8.891, 5.938, 7.686], [1.949, 7.225, 8.035], [10.119, 4.625, 7.927], [5.207, 5.763, 8.671], [2.472, 5.643, 8.563], [9.887, 1.321, 8.223], [0.261, 7.442, 8.69], [5.952, 10.183, 7.724], [2.327, 1.406, 9.437], [9.736, 4.351, 9.748], [2.55, 10.398, 8.685], [8.641, 5.891, 9.496], [2.71, 8.535, 8.901], [10.032, 9.144, 8.902], [6.325, 8.404, 8.232], [8.185, 1.786, 8.0], [0.599, 5.505, 10.536], [5.814, 2.834, 11.829], [0.463, 1.204, 9.764], [4.432, 10.56, 8.654], [5.068, 5.817, 10.424], [0.86, 10.187, 9.584], [3.581, 2.547, 9.855], [3.339, 4.043, 10.67], [8.795, 8.553, 10.0], [7.004, 8.412, 9.936], [2.828, 8.298, 10.676], [7.217, 0.479, 8.469], [8.932, 2.544, 12.015], [3.487, 6.651, 10.887], [9.433, 1.133, 10.956], [6.472, 6.938, 10.762], [2.317, 5.364, 10.32], [6.113, 4.517, 11.19], [4.944, -0.034, 10.424], [7.846, 10.913, 11.475], [4.881, 1.727, 10.744], [6.495, 9.962, 10.719], [9.962, 7.014, 10.425], [7.644, 5.523, 11.054], [8.774, 4.119, 11.288], [7.282, 1.835, 12.006], [3.63, 9.714, 11.137], [8.88, 6.652, 11.841], [1.113, 7.953, 11.174], [9.795, 2.575, 13.418], [4.32, 3.224, 8.436], [5.055, 3.026, 13.286], [8.34, 9.924, 12.709], [8.274, 3.189, 9.05], [10.861, 3.005, 10.037]], "held_atoms": [0, 1, 2, 3, 4, 5, 6, 7, 8, 9, 10, 11, 12, 13, 14, 15, 16, 17, 18, 19, 20, 21, 22, 23, 24, 25, 26, 27, 28, 29, 30, 31, 32, 33, 34, 35, 36, 37, 38, 39, 40, 41, 42, 43, 44, 45, 46, 47, 48, 49, 50, 51], "kicked_atoms": [78], "direction_of_the_kick": [0, 0, 1], "moves_of_over_0.2_Å_by_the_end_of_the_trial_at_20.64_eV": {"O 56": [0.11, 0.16, 0.16], "O 58": [0.16, 0.09, 0.19], "O 64": [0.14, 0.14, -0.22], "O 71": [-0.01, -0.1, 0.23], "O 75": [-0.2, -0.05, -0.05], "Al 78": [0.13, -0.11, 5.27], "O 81": [0.22, -0.43, 0.57], "Al 84": [0.06, 0.16, 0.2], "Al 86": [-0.1, -0.11, 0.29], "Al 90": [0.04, -0.01, 0.21], "O 94": [0.37, 0.16, 0.87], "F 96": [-0.47, -0.07, 0.74]}}, "notes_on_the_results": {"doubts": ["At 20.64 eV, Al came clear with no moment, though it has an odd number of electrons when neutral. So it's probably an ion there, and the binding that remains, 2.82 eV (14% of the kick), includes the cost of making it neutral. As an ion, it may leave after a weaker kick."]}, "run_times": ["r²SCAN relaxation in VASP (103 atoms): 289 s on 32 vCPUs (Intel Xeon).", "single point in VASP (r²SCAN), 7 runs (102 to 103 atoms): 47 to 1,891 s each on 32 vCPUs (AMD EPYC, Intel Xeon).", "single points of a free atom or molecule in VASP, in several spin states (r²SCAN) (1 atoms): 30 s on 16 vCPUs (AMD EPYC).", "a leg of a r²SCAN trajectory in VASP, 9 runs (103 atoms): 595 to 4,986 s each on 32 vCPUs (AMD EPYC, Intel Xeon).", "single points in VASP (r²SCAN, r²SCAN+rVV10, PBEsol, RPBE), 2 runs (102 to 103 atoms): 62 to 443 s each on 32 vCPUs (Intel Xeon).", "single points of a free atom or molecule in VASP, in several spin states (r²SCAN, r²SCAN+rVV10, PBEsol, RPBE) (1 atoms): 40 s on 16 vCPUs (AMD EPYC).", "r²SCAN single point in VASP, with Bader's charges by critic2 (103 atoms): 87 s on 32 vCPUs (AMD EPYC).", "single points in VASP (r²SCAN, HSE06), 2 runs (102 to 103 atoms): 308 to 1,192 s each on 32 vCPUs (AMD EPYC, Intel Xeon).", "single points of a free atom or molecule in VASP, in several spin states (r²SCAN, HSE06) (1 atoms): 40 s on 16 vCPUs (AMD EPYC)."]}